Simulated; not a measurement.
{"formula": "ZnPtO3", "space_group": "R-3", "property": "Seebeck coefficient against doping and temperature", "of": {"carriers": "electrons"}, "method": {"name": "Boltzmann equation at a constant relaxation time, on HSE06's bands with spin–orbit coupling, as our own script fitted them to its levels and r²SCAN's", "program": "The DFT code and BoltzTraP2 26.3.1", "known_error": "In our only tests with gaps over 1 eV in r²SCAN, on three oxides and TiCoSb, whose gaps reach 2.2 eV, it fell short of all 14 measured coefficients, typically by a third."}, "notes": ["BoltzTraP2 interpolated the bands from 276 k-points that symmetry leaves distinct, and misses further points near the edges by about 1 meV.", "Each mass is that of one parabolic band with as many electrons and the same conductivity or Seebeck coefficient.", "The values without an axis are for grains of all orientations side by side.", "While one sign of carrier conducts, the coefficient depends on how the relaxation time changes with energy, and not on its length. The second set of values has scattering in proportion to the density of states, which in doped crystals missed measurements by more, nearly always falling short, and sometimes had the wrong sign.", "Doping only moves the Fermi level in the static crystal's bands, which is crude at 10²¹ per cm³. Phonon drag and polarons are left out, and whether the crystal can be so doped or so heated isn't calculated.", "The remaining notes are on the crystal's structure and ground state.", "The gap of an oxide of Zn, Cd, In or tetravalent Sn in r²SCAN is often half the real one."], "caution": "Some of these results are doubtful; see the notes after them.", "structure": {"cell": {"a": 5.228, "c": 13.752}, "sites": [["Zn", "6c", 0, 0, 0.1297], ["Pt", "6c", 0, 0, 0.3409], ["O", "18f", 0.0128, 0.3125, 0.2524]], "relaxed_in": "r²SCAN", "starting_structure": "a calculated one from the Alexandria database"}, "values": {"net_doping_per_cm3": [1e+18, 1e+19, 1e+20, 1e+21], "seebeck_coefficient_microvolt_per_K": {"300 K": [-672, -473, -277, -98], "600 K": [-744, -545, -348, -156], "900 K": [-780, -582, -384, -188]}, "seebeck_coefficient_with_scattering_by_density_of_states_microvolt_per_K": {"300 K": [-633, -435, -242, -71], "600 K": [-710, -512, -314, -126], "900 K": [-751, -553, -355, -162]}, "seebeck_coefficient_by_axis_microvolt_per_K": {"a": {"300 K": [-674, -476, -280, -104], "600 K": [-751, -553, -356, -165], "900 K": [-789, -591, -393, -197]}, "c": {"300 K": [-668, -470, -273, -90], "600 K": [-732, -533, -335, -140], "900 K": [-764, -566, -368, -170]}}, "conductivity_over_relaxation_time_1e18_per_ohm_m_s": {"300 K": [0.022, 0.22, 2.2, 20], "600 K": [0.02, 0.2, 1.9, 18], "900 K": [0.017, 0.17, 1.7, 16]}, "conductivity_over_relaxation_time_by_axis_1e18_per_ohm_m_s": {"a": {"300 K": [0.019, 0.19, 1.9, 18], "600 K": [0.018, 0.18, 1.8, 17], "900 K": [0.016, 0.16, 1.6, 16]}, "c": {"300 K": [0.027, 0.27, 2.7, 24], "600 K": [0.023, 0.23, 2.3, 20], "900 K": [0.019, 0.19, 1.8, 17]}}, "fermi_level_above_the_conduction_band_bottom_eV": {"300 K": [-0.14, -0.08, -0.02, 0.08], "600 K": [-0.33, -0.21, -0.09, 0.05], "900 K": [-0.54, -0.37, -0.19, 0.02]}, "conductivity_mass_in_electron_masses": {"300 K": [1.3, 1.3, 1.3, 1.4], "600 K": [1.4, 1.4, 1.4, 1.6], "900 K": [1.6, 1.6, 1.7, 1.8]}, "seebeck_mass_in_electron_masses": {"300 K": [4.0, 4.0, 3.9, 3.5], "600 K": [3.5, 3.5, 3.4, 3.2], "900 K": [3.1, 3.1, 3.1, 2.9]}, "highest_power_factor_over_relaxation_time_1e10_W_per_m_K2_s": {"300 K": 23, "600 K": 44, "900 K": 56}, "doping_at_that_power_factor_per_cm3": {"300 K": 4e+20, "600 K": 8e+20, "900 K": 1e+21}, "seebeck_coefficient_at_that_power_factor_microvolt_per_K": {"300 K": -159, "600 K": -171, "900 K": -188}, "gap_of_these_bands_eV": 3.32}, "ground_state": {"method": "r²SCAN", "program": "dft", "energy_above_hull_meV_per_atom": 40, "magnetic_order": "none"}, "notes_on_the_results": {"notes": ["The bands are r²SCAN's, corrected by a fit to HSE06's own levels at 40 k-points. Near the edges the fit misses a point that is left out of it by about 5 meV, on average.", "The bands have a gap of 3.32 eV, against a gap of 2.03 eV in r²SCAN with spin–orbit coupling.", "Within 0.3 eV of their bottom, the conduction bands have minima at a point near k = (0.17, 0.37, 0.98) (6 valleys). Here k is in the reciprocal axes of the conventional cell. Valleys with a barrier of under 15 meV between them count as one.", "The highest power factor is sought among the dopings of 10¹⁷ to 10²¹ per cm³ that give the coefficient the carriers' own sign, and leave the Fermi level within 0.5 eV of the gap. At 900 K it is still rising at one of those limits."]}, "run_times": {"this_property": ["r²SCAN+SOC single point with band energies, 5 runs (10 atoms, 98 k-points): from 5 s (bands at 19 k-points) to 14 s (bands at 118 k-points) on 16 vCPUs (AMD EPYC), summing to 45 s.", "Gaussian-process model of a hybrid's correction to the bands, 3 runs: 1 s each on 4 vCPUs (AMD EPYC), summing to 3 s.", "HSE06+SOC single point with band energies, 2 runs (10 atoms, 50 k-points, light settings): 42 s (bands at 18 k-points) and 55 s (bands at 12 k-points) on 16 vCPUs (AMD EPYC).", "BoltzTraP2, band interpolation and Boltzmann transport (10 atoms, 8 bands, 276 irreducible k-points): 6 s on 4 vCPUs (AMD EPYC).", "BoltzTraP2, band interpolation and search for valleys (10 atoms, 8 bands, 276 irreducible k-points): 2 s on 4 vCPUs (AMD EPYC).", "Together these used 39 vCPU-minutes."]}}